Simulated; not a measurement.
{"formula": "CrH", "space_group": "P6_3/mmc", "property": "relaxed structure and ground state", "method": {"name": "PBE+U (U = 2.8 eV on Cr)", "program": "dft", "in_general": "The crystal is relaxed with density functional theory in a plane-wave PAW code, using PBE+U, with spin. That is PBE, a GGA functional, with Dudarev's U of 2.4 eV on V, 2.8 eV on Cr, 3.9 eV on Mn, 3.5 eV on Fe, 3.32 eV on Co, 6.2 eV on Ni, 4.38 eV on Mo and 6.2 eV on W. DFT starts from a learned potential's guess (PET-MAD or PET-OMat) where that lies near the starting structure, and from the starting structure too where the guess goes far. A few collinear magnetic orders are tried wherever a moment survives, and the relaxation keeps the starting symmetry unless such an order, or an order of the orbitals, lowers it. All this is at 0 K, for perfectly ordered crystals, without zero-point energy, spin–orbit coupling or long-range dispersion forces. Each U acts on the metal's d orbitals, made orthogonal to its neighbours' orbitals. The values are those that Wang et al. use (2021, Sci. Rep. 11, 15496), but we refitted V's, Cr's and Fe's to measured enthalpies, since theirs act on other orbitals and are too strong on these. With a U the d electrons can settle in several states. So where a magnetic ion's electrons have a choice of orbitals, or a magnet has little or no gap, the DFT code searches for the lowest state within the cell. Where its orbitals have less symmetry than the crystal, the atoms are free to follow.", "caveats": ["The U was chosen for oxides and halides, and favours moments. In our tests of r²SCAN+U the alloy FeAl, which has no magnetic order, got 2.7 μB on Fe."]}, "notes": ["The U was chosen for oxides and halides, and favours moments. In our tests of r²SCAN+U the alloy FeAl, which has no magnetic order, got 2.7 μB on Fe."], "caution": "Some of these results are doubtful; see the notes after them.", "structure": {"cell": {"a": 3.013, "c": 4.953}, "sites": [["Cr", "2c", "1/3", "2/3", 0.25], ["H", "2a", 0, 0, 0]], "relaxed_in": "PBE+U (U = 2.8 eV on Cr)", "starting_structure": "a calculated one from the Alexandria database", "before_relaxation": {"space_group": "P6_3/mmc", "cell": {"a": 2.67, "c": 4.35}, "sites": [["Cr", "2c", "1/3", "2/3", 0.25], ["H", "2a", 0, 0, 0]]}}, "values": {"volume_Å3_per_atom": 9.74, "density_g_per_cm3": 4.52, "band_gap_eV": 0.0, "magnetic_order": "antiferromagnetic", "net_spin_moment_μB_per_formula_unit": 0.0, "largest_atomic_spin_moment_μB": 3.31}, "notes_on_the_results": {"notes": ["Relaxed CrH: space group P6_3/mmc, 4 atoms in the primitive cell, 9.74 Å³ per atom, 4.52 g/cm³", "Neighbours: Cr has 6 H at 2.14 Å and 12 Cr (6 at 3.01 and 6 at 3.03 Å) [CrH₆ trigonal prism]. H has 6 Cr at 2.14 Å.", "Formation energy: not given, since in PBE+U it is measured from an energy of Cr fitted to oxides and halides, which may not hold here. In our tests in r²SCAN+U such fitted energies put FeS₂, MoS₂, VN, WC and NiAl 0.3 to 0.6 eV per atom above their measured enthalpies.", "Energy above competing phases: not given, for the same reason.", "Magnetism: antiferromagnetic, with no net moment. Spins are opposed in 2/3 of the Cr–Cr pairs at 3.02 Å and in none at 4.27 Å. The spins form alternating (110) layers, 1.5 Å apart. The moments within atomic spheres, whose radii are about 0.4 of each atom's shortest bond and so grow with it, are Cr ±3.31 μB.", "This is the lowest state found from 20 collinear starts. On one structure close to the final one, rougher runs with fewer k-points give the states these energies in meV per Cr, by the share of Cr–Cr pairs that are opposed: this order (2/3 at 3.02 Å and 2/3 at 5.22 Å), −439; 7/12 at 3.02 Å and 5/9 at 5.22 Å, −303; half at 3.02 Å and 2/3 at 5.22 Å, −212; half at 3.02 Å and 4/9 at 5.22 Å, −183; parallel, 0. With each relaxed and with the full k-points, this state lies 392 meV per Cr below parallel spins. The list leaves out further states, from −51 up.", "This order strains the crystal by up to 2.0%, which is averaged out in the structure above. Before that averaging, Cr has 6 H (4 at 2.12 and 2 at 2.17 Å).", "Occupations of the d shells' natural orbitals, out of 1 for each spin, with U = 2.8 eV on Cr: Cr, majority 0.95, 0.94, 0.93 × 2, 0.90 and minority 0.10, 0.09, 0.08, 0.07, 0.04.", "These electrons may settle in several states, and this is the lowest that a search found in this cell.", "Band gap (PBE+U): none, so it is a metal. Its electrons could fill whole bands, but these overlap the next by at least 1.02 eV. The density of states at the Fermi level, averaged over about 0.1 eV, is 0.21 per eV per atom."], "on_the_method": {"caveats": ["Formation energy: not given, since in PBE+U it is measured from an energy of Cr fitted to oxides and halides, which may not hold here. In our tests in r²SCAN+U such fitted energies put FeS₂, MoS₂, VN, WC and NiAl 0.3 to 0.6 eV per atom above their measured enthalpies."]}}, "run_times": {"this_calculation": ["PBE+U single point, 35 runs (spin-polarised): from 2 s (8 atoms, 60 k-points, light settings) to 9 s (4 atoms, 486 k-points) on 4 vCPUs (AMD EPYC), summing to 2.5 min.", "PBE+U search for the lowest filling of the orbitals, 3 runs (spin-polarised, light settings): from 1 s (8 atoms, 45 k-points) to 23 s (4 atoms, 144 k-points) on 4 vCPUs (AMD EPYC), summing to 26 s.", "PBE+U relaxation, 3 runs (4 atoms, spin-polarised): from 6 s (1,152 k-points, 5 steps) to 12 s (1,764 k-points, 13 steps) on 4 vCPUs (AMD EPYC), summing to 29 s.", "PBE+U relaxation, 4 runs (spin-polarised): from 3 s (8 atoms, 450 k-points, 2 steps) to 19 s (8 atoms, 450 k-points, 9 steps) on 16 vCPUs, summing to 47 s.", "PBE+U single point with band energies (8 atoms, 1,120 k-points, bands at 455 k-points, spin-polarised): 7 s on 16 vCPUs (AMD EPYC).", "Together these used 28 vCPU-minutes."]}}